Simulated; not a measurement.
{"formula": "Sc2RhGe", "space_group": "P2_1/m", "property": "plasma frequency and Fermi velocity", "method": {"name": "r²SCAN", "program": "The DFT code and BoltzTraP2 26.3.1", "known_error": "In our tests on 28 metals, its plasma frequencies missed the measured ones by 13% in the median and were mostly too high, most of all in the magnets Fe and FeSn, at 1.7 and 2.6 times the measured."}, "notes": ["BoltzTraP2 interpolated the bands from 396 irreducible k-points. The sums over the Fermi surface are at 300 K, without spin–orbit coupling. The plasma frequency is Drude's, unscreened. All electrons are taken to have one mean free path λ, which isn't calculated. Correlations that make electrons heavier are left out."], "structure": {"cell": {"a": 5.478, "b": 4.375, "c": 6.604, "beta": 113.05}, "sites": [["Sc", "2e", 0.1888, 0.25, 0.4203], ["Sc", "2e", 0.2306, 0.25, 0.9083], ["Rh", "2e", 0.6465, 0.25, 0.3015], ["Ge", "2e", 0.6775, 0.25, 0.7954]], "relaxed_in": "r²SCAN", "starting_structure": "a calculated one from the Alexandria database"}, "values": {"plasma_frequency_eV": 3.51, "rms_fermi_velocity_1e5_m_per_s": 4.73, "resistivity_times_mean_free_path_1e-16_ohm_m2": 20.6, "lowest_plasma_frequency_eV": 1.84, "highest_plasma_frequency_eV": 5.25, "resistivity_times_mean_free_path_along_best_axis_1e-16_ohm_m2": 10.3, "resistivity_times_mean_free_path_along_worst_axis_1e-16_ohm_m2": 52.0}, "ground_state": {"method": "r²SCAN", "program": "dft", "energy_above_hull_meV_per_atom": 81, "magnetic_order": "none"}, "notes_on_the_results": {"notes": ["The plasma frequency is 5.25 eV along c, 2.46 along b and 1.84 normal to the bc plane, with a root mean square of 3.51. On their own k-mesh, these sums have 0.38 states per eV and atom at the Fermi level.", "The resistivity times λ is 10.3 × 10⁻¹⁶ Ω m² at 2° from c, 34.4 along b and 52.0 at 2° from the normal to the bc plane, with a harmonic mean of 20.6."]}, "run_times": {"this_property": ["r²SCAN single point with band energies, 3 runs (8 atoms, 300 k-points): from 8 s (bands at 144 k-points) to 12 s (bands at 320 k-points) on 16 vCPUs (Intel Xeon), summing to 30 s.", "BoltzTraP2, band interpolation and Boltzmann transport, 2 runs (8 atoms, 4 bands): 3 s (144 irreducible k-points) and 3 s (396 irreducible k-points) on 4 vCPUs (AMD EPYC).", "Together these used 8.4 vCPU-minutes."]}}